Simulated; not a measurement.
{"step": "CH3CH(CH3)NH2* → CH3CH(CH3)NH* + H*", "face": "θ-CuAl₂(001)", "about": "Part of a network of reactions for the thermal atomic layer deposition of CuAl2 on itself. The slab was cut from the crystal at rev-vdW-DF2's lattice (a = 6.044, c = 4.870 Å), and is 7.1 Å thick, with its lowest 55% of atoms held and Al outermost. In rev-vdW-DF2 it had the lowest surface energy of 29 endings of 9 low-index faces that aren't polar, each in its smallest cell, at chemical potentials midway between those of the film's equilibria with its two neighbouring solids. In rev-vdW-DF2's tests of this slab with Cl, CO and an adatom, a finer k-mesh than the energies' moved an energy of adsorption by up to 0.07 eV (5.8%), a wider cell (where the site was the same) by 0.02 eV (1.8%), and more held layers by 0.10 eV (8.0%), where the percentages are of those energies' mean size. The film is taken to be this form of the crystal, though it may grow in another, or be amorphous.", "method": "Plane-wave PAW DFT in our DFT code. rev-vdW-DF2 made the structures and vibrations, from starts that learned potentials proposed, and r²SCAN+rVV10, optB88-vdW and RPBE are single points on those structures. optB88-vdW is close kin to rev-vdW-DF2, so their agreement shows little, and RPBE has no dispersion, so it binds large fragments too weakly. A star marks what is adsorbed. Each fragment is alone in its cell on a clean face, where a film that grows is crowded and rough. Energies are electronic, with no zero-point energy unless they say so. The slab is Al64Cu24, with its lowest 48 atoms held, in a cell of 1.46 nm² by 25 Å, with a dipole correction. Its k-mesh is 3×3 for structures and 3×3 for energies, which are extrapolated from a Gaussian smearing of 0.2 eV. Each energy had a search for lower electronic states. rev-vdW-DF2's also tested for a magnet, and the other methods have spin only where it found one. Wavenumbers are with the slab held still, so by the reduced mass the stretch of a bond to one of its atoms is too low, by up to about half where that atom is much the lighter. Reactants and products are each at their lowest found, and apart, from runs that aren't among those timed here. Free molecules and solids were relaxed in rev-vdW-DF2 too, in cells and meshes of their own, and each method has one cutoff for them and the slab. Atoms count as bonded within 1.22 times the sum of their covalent radii plus 0.1 Å, and hollows of different stacking aren't told apart.", "search": "The learned potential PET-MAD began 18 scans and 40 guesses with the bonds half made, and refined the lowest, which it also tried at 24 other places. Another learned potential climbed from 32 copies of the lowest tops. DFT tried 4 of the lowest paths, and a lower one may exist. Moves between sites and conformers are taken to be faster than the step. One calculator jumped between all these structures, which is the likely cause of any warning on its trajectory's energy.", "known_errors": ["Against 15 barriers of small molecules on Ru, Rh, Ir and NiAl, derived from measurements (three are those of functionals that match molecular beams, one of them RPBE), the mean absolute error was 0.41 eV (46% of the mean size) in rev-vdW-DF2, 0.50 (55%) in r²SCAN+rVV10, 0.35 (39%) in optB88-vdW and 0.16 (18%) in RPBE. On average rev-vdW-DF2 put the 7 from the gas 0.56 eV (77%) too low, the 5 splittings on the surface 0.29 eV (31%) too low and the 3 recombinations 0.28 eV (22%) too high. In rev-vdW-DF2, 29 differences between them of over 0.2 eV (0.87 on average) were 58% off, and 86% had the right sign. So rev-vdW-DF2 missed our pass mark (0.2 eV and 25%, with differences under 50% off and 85% right in sign). RPBE met it. Trends between faces are barely tested. No measured case had a halogen, a precursor or a large ligand, or was on Mo or a silicide.", "A random 162 steps were searched again on PET-MAD alone, about three times as hard and from another seed. In rev-vdW-DF2 its top was over 0.1 eV lower (about 14% of a typical barrier) in 24, and that much higher in 11. Only 10 of the lower ones were converged saddles that lead to the products, and those were at most 0.5 eV lower.", "As a test of the program alone, VASP made r²SCAN+rVV10 single points on the same structures for 1099 steps of smaller fragments without spin. Its barriers differed from our DFT code's by a mean 0.004 eV (0.6% of their mean size), and by at most 0.03."], "outcome": "The top is a saddle that was converged on DFT's forces, with a negative curvature along its mode. DFT relaxations from its two sides gave the structures before and after it. Those could stop at 0.05 eV/Å, so either may be a shelf and no true minimum.", "top_above_the_reactants_eV": {"rev-vdW-DF2": 0.88, "r²SCAN+rVV10": 0.92, "optB88-vdW": 0.86, "RPBE": 0.98, "range": "0.12 eV, 13% of their mean size (0.06 eV without RPBE)"}, "top_above_the_free_molecule_eV": {"rev-vdW-DF2": -0.29, "r²SCAN+rVV10": -0.34, "optB88-vdW": -0.36, "RPBE": 0.45, "range": "0.81 eV, 225% of their mean size (0.07 eV without RPBE)", "signs": "differ, but only by RPBE's"}, "reaction_energy_eV": {"rev-vdW-DF2": -0.38, "r²SCAN+rVV10": -0.49, "optB88-vdW": -0.47, "RPBE": -0.2, "range": "0.29 eV, 75% of their mean size (0.11 eV without RPBE)", "signs": "agree"}, "rates": {"about": "By transition-state theory, at kT/h over the highest in free energy of the top and the two sides, with no tunnelling, diffusion or count of equivalent paths. Where two fragments meet, a constant is per site, and is to be multiplied by both coverages. The adsorbate's atoms vibrate harmonically on a rigid slab, with imaginary modes and those under 50 cm⁻¹ raised to that, which understates the entropy of what is loosely bound.", "°C": [200, 300, 400], "forward": {"rev-vdW-DF2_zero_point_change_to_the_top_eV": -0.23, "rev-vdW-DF2_prefactor_over_the_top_at_300_°C_per_s": "6.0e+12", "log10_rate_constant_per_s": {"rev-vdW-DF2": [5.8, 7.1, 8.0], "r²SCAN+rVV10": [5.4, 6.7, 7.7], "optB88-vdW": [6.0, 7.3, 8.2], "RPBE": [4.8, 6.2, 7.3], "range": [1.2, 1.1, 0.9], "range_without_RPBE": [0.6, 0.6, 0.5]}}, "backward": {"rev-vdW-DF2_zero_point_change_to_the_top_eV": -0.06, "rev-vdW-DF2_prefactor_over_the_top_at_300_°C_per_s": "1.5e+13", "log10_rate_constant_per_s": {"rev-vdW-DF2": [0.3, 2.6, 4.2], "r²SCAN+rVV10": [-1.3, 1.3, 3.1], "optB88-vdW": [-0.4, 2.0, 3.7], "RPBE": [1.2, 3.3, 4.8], "range": [2.5, 2.0, 1.7], "range_without_RPBE": [1.6, 1.3, 1.1]}}, "from_the_gas": {"about": "Of an ideal gas that is trapped at every collision, and then either leaves or takes this step, on 15 sites a nm².", "collisions_per_site_and_s_at_10_Pa": [11000.0, 9500.0, 8800.0], "log10_chance_per_collision": {"rev-vdW-DF2": [-0.1, -0.4, -0.7], "r²SCAN+rVV10": [0.0, -0.2, -0.5], "optB88-vdW": [0.0, -0.2, -0.4], "RPBE": [-7.4, -6.7, -6.2], "range": [7.4, 6.5, 5.8], "range_without_RPBE": [0.1, 0.2, 0.3]}}}, "in_rev-vdW-DF2": {"apart": {"CH3CH(CH3)NH2*": "N to 1 Al", "CH3CH(CH3)NH*": "N to 2 Al", "H*": "H to 1 Al"}, "along_the_path": {"before": {"eV_against_the_top_on_the_structures_mesh": -0.89, "parting_N11–H12_Å": 1.04, "bonded": "N to 1 Al"}, "top": {"eV_against_the_top_on_the_structures_mesh": 0.0, "parting_N11–H12_Å": 1.58, "bonded": "N to 1 Al; H to 2 Al"}, "after": {"eV_against_the_top_on_the_structures_mesh": -0.54, "parting_N11–H12_Å": 2.73, "bonded": "N to 1 Al; H to 2 Al"}}, "at_the_top": {"bonds_to_the_slab_Å": {"N11–Al(s)": [1.91], "H12–Al(s)": [1.97, 1.99]}, "own_bonds_Å": {"C1–C5": 1.53, "C5–C7": 1.53, "C5–N11": 1.47}, "bader_charge_e": -1.19, "bader_charges_e": {"C1": 0.02, "C5": 0.35, "C7": 0.02, "N11": -1.29}, "work_function_eV": {"clean": 4.06, "with_it": 3.74}, "largest_move_of_a_slab_atom_Å": 0.31, "wavenumbers_cm-1": "1141i 41 45 59 153 198 227 236 296 390 439 561 588 813 837 899 919 948 982 1065 1112 1144 1243 1301 1345 1351 1365 1424 1430 1445 1448 2867 2922 2930 2991 2994 3000 3012 3355", "structure_Å": "C1 0.00 0.00 3.67; H2 0.82 0.45 4.26; H3 -0.64 -0.58 4.35; H4 0.45 -0.69 2.94; C5 -0.81 1.09 2.96; H6 -1.61 0.60 2.37; C7 -1.46 2.05 3.96; H8 -2.11 1.51 4.66; H9 -0.69 2.57 4.55; H10 -2.07 2.80 3.44; N11 0.01 1.83 1.99; H12 -0.98 2.80 1.22; H13 0.65 2.47 2.46; Al(s) 0.61 1.17 0.30; Al(s) -2.43 2.32 -0.06; Al(s) -0.53 4.21 -0.07"}}, "notes": ["No barrier was sought between the gas and its adsorbed state."], "run_times": ["a search for a fragment's poses with the learned potential PET-MAD (101 atoms): 624 s on 16 vCPUs (AMD EPYC).", "a search for a step's saddles with the learned potential PET-MAD (101 atoms): 509 s on 16 vCPUs (AMD EPYC).", "rev-vdW-DF2 search for a saddle and its ends in our DFT code, with the learned potential PET-MAD choosing the steps, 2 runs (101 atoms): 632 to 1,916 s each on 16 vCPUs (AMD EPYC).", "rev-vdW-DF2 relaxation of a slab in our DFT code (88 atoms): 45 s on 16 vCPUs (AMD EPYC).", "rev-vdW-DF2 single point on a slab in our DFT code, with a search for lower electronic states, 3 runs (88 to 101 atoms): 29 to 271 s each on 16 vCPUs (AMD EPYC).", "r²SCAN+rVV10 single point on a slab in our DFT code, with a search for lower electronic states, 2 runs (88 to 101 atoms): 112 to 466 s each on 16 vCPUs (AMD EPYC, Intel Xeon).", "optB88-vdW single point on a slab in our DFT code, with a search for lower electronic states, 2 runs (88 to 101 atoms): 32 to 57 s each on 16 vCPUs (AMD EPYC).", "RPBE single point on a slab in our DFT code, with a search for lower electronic states, 2 runs (88 to 101 atoms): 31 to 34 s each on 16 vCPUs (AMD EPYC).", "searches for saddles and their ends with a learned potential, and not DFT (101 atoms): 17 s on one shared H100.", "rev-vdW-DF2 force constants of an adsorbate by finite differences in our DFT code, 3 runs (101 atoms): 652 to 1,892 s each on 16 vCPUs (AMD EPYC, Intel Xeon)."]}